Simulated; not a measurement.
{"series": "Ions by the loss of OH from MF(OH)3, in the gas", "what_changes": "the central atom, M", "about": "These values are gathered from the members' own records, and the series may have further members that aren't given here. A pair of members is compared in the methods that have both. The methods disagree on it if two put it in opposite orders, each by more than any stated margin, and it's otherwise too close to tell if one is within that margin. Signs are counted likewise. A percentage is null where the mean size is within the margin. Agreement between methods doesn't show that they're right.", "quantities": [{"quantity": "the threshold at 0 K of dissociative attachment, with the electron on what is lost, in eV", "methods_and_checks": ["A threshold is the least energy that an electron has to bring for the parts at rest, with no barrier or resonance calculated, and a negative one means that the step gives out energy. Single points in PySCF, in a triple-zeta basis with diffuse functions (quadruple zeta for CCSD(T)), on ωB97X-D3(BJ) structures, with a shared spin–orbit shift and, unless the value is vertical, zero-point energy. A member may never have been made. Each ion has the lowest form that any start reached. Other isomers weren't searched for, and may lie lower. Thresholds of attachment aren't checked against measurements."], "members": [{"member": "e⁻ + TiF(OH)3 → TiF(OH)2 + OH⁻", "ωB97M-V": 2.66, "PBE0-D3(BJ)": 2.83, "r²SCAN-D4": 3.09, "B2GP-PLYP-D3(BJ)": 2.8, "CCSD(T)": 2.81}, {"member": "e⁻ + ZrF(OH)3 → ZrF(OH)2 + OH⁻", "ωB97M-V": 3.73, "PBE0-D3(BJ)": 3.7, "r²SCAN-D4": 3.69, "B2GP-PLYP-D3(BJ)": 3.72, "CCSD(T)": 3.7}, {"member": "e⁻ + HfF(OH)3 → HfF(OH)2 + OH⁻", "ωB97M-V": 4.01, "PBE0-D3(BJ)": 3.94, "r²SCAN-D4": 3.94, "B2GP-PLYP-D3(BJ)": 3.97, "CCSD(T)": 3.94}, {"member": "e⁻ + SiF(OH)3 → SiF(OH)2 + OH⁻", "ωB97M-V": 4.21, "PBE0-D3(BJ)": 4.06, "r²SCAN-D4": 4.01, "B2GP-PLYP-D3(BJ)": 4.09, "CCSD(T)": 4.16}, {"member": "e⁻ + GeF(OH)3 → GeF(OH)2 + OH⁻", "ωB97M-V": 2.68, "PBE0-D3(BJ)": 2.68, "r²SCAN-D4": 2.6, "B2GP-PLYP-D3(BJ)": 2.71, "CCSD(T)": 2.81}, {"member": "e⁻ + SnF(OH)3 → SnF(OH)2 + OH⁻", "ωB97M-V": 1.98, "PBE0-D3(BJ)": 1.96, "r²SCAN-D4": 1.89, "B2GP-PLYP-D3(BJ)": 1.95, "CCSD(T)": 2.06}], "agreement": {"margin": 0.05, "all methods": {"on_each_member's_sign": {"agree": 6, "disagree": 0}, "on_each_pair's_order": {"agree": 14, "disagree": 0, "too_close_to_tell": 1}}, "PBE0-D3(BJ) against ωB97M-V": {"on_each_member's_sign": {"agree": 6, "disagree": 0}, "on_each_pair's_order": {"agree": 14, "disagree": 0, "too_close_to_tell": 1}, "mean_difference": -0.0167, "mean_absolute_difference_as_percent_of_the_mean_size": 2.3, "mean_absolute_difference_in_changes_between_members_as_percent_of_their_mean_size": 11.2}, "r²SCAN-D4 against ωB97M-V": {"on_each_member's_sign": {"agree": 6, "disagree": 0}, "on_each_pair's_order": {"agree": 14, "disagree": 0, "too_close_to_tell": 1}, "mean_difference": -0.00833, "mean_absolute_difference_as_percent_of_the_mean_size": 4.7, "mean_absolute_difference_in_changes_between_members_as_percent_of_their_mean_size": 20.4}, "B2GP-PLYP-D3(BJ) against ωB97M-V": {"on_each_member's_sign": {"agree": 6, "disagree": 0}, "on_each_pair's_order": {"agree": 14, "disagree": 0, "too_close_to_tell": 1}, "mean_difference": -0.005, "mean_absolute_difference_as_percent_of_the_mean_size": 1.9, "mean_absolute_difference_in_changes_between_members_as_percent_of_their_mean_size": 9.4}, "CCSD(T) against ωB97M-V": {"on_each_member's_sign": {"agree": 6, "disagree": 0}, "on_each_pair's_order": {"agree": 14, "disagree": 0, "too_close_to_tell": 1}, "mean_difference": 0.035, "mean_absolute_difference_as_percent_of_the_mean_size": 2.6, "mean_absolute_difference_in_changes_between_members_as_percent_of_their_mean_size": 10.8}}}, {"quantity": "the threshold at 0 K of dissociative ionisation, in eV", "methods_and_checks": ["A threshold is the least energy that an electron has to bring for the parts at rest, with no barrier or resonance calculated, and a negative one means that the step gives out energy. Single points in PySCF, in a triple-zeta basis with diffuse functions (quadruple zeta for CCSD(T)), on ωB97X-D3(BJ) structures, with a shared spin–orbit shift and, unless the value is vertical, zero-point energy. A member may never have been made. Each ion has the lowest form that any start reached. Other isomers weren't searched for, and may lie lower. The check that follows covers only the members that are marked as within it. On 16 measured thresholds of dissociative ionisation (of halomethanes, three hydrides and three carbonyls), ωB97M-V is off by a mean of 0.25 eV (2.1%), which passes the limit of 3% that was set beforehand, as do its trends."], "members": [{"member": "e⁻ + TiF(OH)3 → TiF(OH)2⁺ + OH + 2 e⁻", "ωB97M-V": 12.43, "PBE0-D3(BJ)": 12.34, "r²SCAN-D4": 12.39, "B2GP-PLYP-D3(BJ)": 12.43, "CCSD(T)": 12.56}, {"member": "e⁻ + ZrF(OH)3 → ZrF(OH)2⁺ + OH + 2 e⁻", "ωB97M-V": 12.23, "PBE0-D3(BJ)": 12.08, "r²SCAN-D4": 12.08, "B2GP-PLYP-D3(BJ)": 12.28, "CCSD(T)": 12.34}, {"member": "e⁻ + HfF(OH)3 → HfF(OH)2⁺ + OH + 2 e⁻", "ωB97M-V": 12.58, "PBE0-D3(BJ)": 12.43, "r²SCAN-D4": 12.49, "B2GP-PLYP-D3(BJ)": 12.62, "CCSD(T)": 12.64}, {"member": "e⁻ + SiF(OH)3 → SiF(OH)2⁺ + OH + 2 e⁻", "ωB97M-V": 13.23, "PBE0-D3(BJ)": 13.18, "r²SCAN-D4": 13.19, "B2GP-PLYP-D3(BJ)": 13.24, "CCSD(T)": 13.36}, {"member": "e⁻ + GeF(OH)3 → GeF(OH)2⁺ + OH + 2 e⁻", "ωB97M-V": 12.81, "PBE0-D3(BJ)": 12.71, "r²SCAN-D4": 12.74, "B2GP-PLYP-D3(BJ)": 12.82, "CCSD(T)": 12.93}, {"member": "e⁻ + SnF(OH)3 → SnF(OH)2⁺ + OH + 2 e⁻", "ωB97M-V": 12.38, "PBE0-D3(BJ)": 12.24, "r²SCAN-D4": 12.28, "B2GP-PLYP-D3(BJ)": 12.37, "CCSD(T)": 12.49}], "agreement": {"margin": 0.05, "all methods": {"on_each_member's_sign": {"agree": 6, "disagree": 0}, "on_each_pair's_order": {"agree": 14, "disagree": 0, "too_close_to_tell": 1}}, "PBE0-D3(BJ) against ωB97M-V": {"on_each_member's_sign": {"agree": 6, "disagree": 0}, "on_each_pair's_order": {"agree": 14, "disagree": 0, "too_close_to_tell": 1}, "mean_difference": -0.113, "mean_absolute_difference_as_percent_of_the_mean_size": 0.9, "mean_absolute_difference_in_changes_between_members_as_percent_of_their_mean_size": 11.2}, "r²SCAN-D4 against ωB97M-V": {"on_each_member's_sign": {"agree": 6, "disagree": 0}, "on_each_pair's_order": {"agree": 14, "disagree": 0, "too_close_to_tell": 1}, "mean_difference": -0.0817, "mean_absolute_difference_as_percent_of_the_mean_size": 0.6, "mean_absolute_difference_in_changes_between_members_as_percent_of_their_mean_size": 11.6}, "B2GP-PLYP-D3(BJ) against ωB97M-V": {"on_each_member's_sign": {"agree": 6, "disagree": 0}, "on_each_pair's_order": {"agree": 14, "disagree": 0, "too_close_to_tell": 1}, "mean_difference": 0.0167, "mean_absolute_difference_as_percent_of_the_mean_size": 0.2, "mean_absolute_difference_in_changes_between_members_as_percent_of_their_mean_size": 6.5}, "CCSD(T) against ωB97M-V": {"on_each_member's_sign": {"agree": 6, "disagree": 0}, "on_each_pair's_order": {"agree": 14, "disagree": 0, "too_close_to_tell": 1}, "mean_difference": 0.11, "mean_absolute_difference_as_percent_of_the_mean_size": 0.9, "mean_absolute_difference_in_changes_between_members_as_percent_of_their_mean_size": 6.5}}}, {"quantity": "the threshold at 0 K of dissociative attachment, with the electron on what remains, in eV", "methods_and_checks": ["A threshold is the least energy that an electron has to bring for the parts at rest, with no barrier or resonance calculated, and a negative one means that the step gives out energy. Single points in PySCF, in a triple-zeta basis with diffuse functions (quadruple zeta for CCSD(T)), on ωB97X-D3(BJ) structures, with a shared spin–orbit shift and, unless the value is vertical, zero-point energy. A member may never have been made. Each ion has the lowest form that any start reached. Other isomers weren't searched for, and may lie lower. Thresholds of attachment aren't checked against measurements."], "members": [{"member": "e⁻ + TiF(OH)3 → TiF(OH)2⁻ + OH", "note": "In the reference determinant of CCSD(T), TiF(OH)2⁻ is a mixture of spins (⟨S²⟩ is 0.47, against 0.00 for a pure singlet), which makes CCSD(T) less sure.", "ωB97M-V": 3.96, "PBE0-D3(BJ)": 4.11, "r²SCAN-D4": 4.36, "B2GP-PLYP-D3(BJ)": 4.2, "CCSD(T)": 4.18}, {"member": "e⁻ + ZrF(OH)3 → ZrF(OH)2⁻ + OH", "ωB97M-V": 4.98, "PBE0-D3(BJ)": 4.87, "r²SCAN-D4": 4.93, "B2GP-PLYP-D3(BJ)": 4.95, "CCSD(T)": 4.87}, {"member": "e⁻ + HfF(OH)3 → HfF(OH)2⁻ + OH", "ωB97M-V": 5.04, "PBE0-D3(BJ)": 4.89, "r²SCAN-D4": 5.01, "B2GP-PLYP-D3(BJ)": 5.02, "CCSD(T)": 4.94}, {"member": "e⁻ + SiF(OH)3 → SiF(OH)2⁻ + OH", "ωB97M-V": 4.14, "PBE0-D3(BJ)": 4.12, "r²SCAN-D4": 4.22, "B2GP-PLYP-D3(BJ)": 4.27, "CCSD(T)": 4.29}, {"member": "e⁻ + GeF(OH)3 → GeF(OH)2⁻ + OH", "ωB97M-V": 1.45, "PBE0-D3(BJ)": 1.51, "r²SCAN-D4": 1.5, "B2GP-PLYP-D3(BJ)": 1.6, "CCSD(T)": 1.69}, {"member": "e⁻ + SnF(OH)3 → SnF(OH)2⁻ + OH", "ωB97M-V": 0.34, "PBE0-D3(BJ)": 0.34, "r²SCAN-D4": 0.34, "B2GP-PLYP-D3(BJ)": 0.32, "CCSD(T)": 0.45}], "agreement": {"margin": 0.05, "all methods": {"on_each_member's_sign": {"agree": 6, "disagree": 0}, "on_each_pair's_order": {"agree": 13, "disagree": 1, "too_close_to_tell": 1}}, "PBE0-D3(BJ) against ωB97M-V": {"on_each_member's_sign": {"agree": 6, "disagree": 0}, "on_each_pair's_order": {"agree": 13, "disagree": 0, "too_close_to_tell": 2}, "mean_difference": -0.0117, "mean_absolute_difference_as_percent_of_the_mean_size": 2.5, "mean_absolute_difference_in_changes_between_members_as_percent_of_their_mean_size": 5.9}, "r²SCAN-D4 against ωB97M-V": {"on_each_member's_sign": {"agree": 6, "disagree": 0}, "on_each_pair's_order": {"agree": 14, "disagree": 1}, "mean_difference": 0.075, "mean_absolute_difference_as_percent_of_the_mean_size": 3.1, "mean_absolute_difference_in_changes_between_members_as_percent_of_their_mean_size": 7.7}, "B2GP-PLYP-D3(BJ) against ωB97M-V": {"on_each_member's_sign": {"agree": 6, "disagree": 0}, "on_each_pair's_order": {"agree": 15, "disagree": 0}, "mean_difference": 0.075, "mean_absolute_difference_as_percent_of_the_mean_size": 3.0, "mean_absolute_difference_in_changes_between_members_as_percent_of_their_mean_size": 5.9}, "CCSD(T) against ωB97M-V": {"on_each_member's_sign": {"agree": 6, "disagree": 0}, "on_each_pair's_order": {"agree": 15, "disagree": 0}, "mean_difference": 0.085, "mean_absolute_difference_as_percent_of_the_mean_size": 4.7, "mean_absolute_difference_in_changes_between_members_as_percent_of_their_mean_size": 8.0}}}]}